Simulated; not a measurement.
{"formula": "NbHTeS", "space_group": "R3m", "property": "effective masses", "method": {"name": "r²SCAN+rVV10 without spin–orbit coupling or phonons, as the bare bands' conductivity masses, averaged over each edge's carriers at 300 K", "program": "The DFT code and BoltzTraP2 26.3.1", "known_error": "In our tests against HSE06 with spin–orbit coupling, r²SCAN's mean masses were 8% off for the electrons of 12 semiconductors and 13% off for the holes of nine, which were mostly too light."}, "notes": ["A carrier's mass is the harmonic mean over directions.", "The distance to the next band is the least at one k-point, among the states within 0.1 eV of the edge.", "Spin–orbit coupling on its heavy atoms can change the masses markedly.", "Coordinates of k are in the reciprocal axes of the conventional cell.", "The remaining notes are on the crystal's structure and ground state.", "The gap in r²SCAN+rVV10 is typically 20 to 30% too narrow, by our tests.", "With spin–orbit coupling a gap in r²SCAN+rVV10 is usually too narrow, so it needn't be nearer the real one than the gap without."], "structure": {"cell": {"a": 3.461, "c": 20.199}, "sites": [["Nb", "3a", 0, 0, 0], ["H", "3a", 0, 0, 0.3254], ["Te", "3a", 0, 0, 0.5667], ["S", "3a", 0, 0, 0.7432]], "relaxed_in": "r²SCAN+rVV10", "starting_structure": "a calculated one from the Open Quantum Materials Database"}, "values": {"electron_mass_mₑ": 0.75, "electron_masses_by_direction_mₑ": {"in the ab plane": 0.76, "along c": 0.72}, "electron_density_of_states_mass_mₑ": 2.5, "effective_density_of_conduction_states_at_300_K_per_cm3": 9.7e+19, "conduction_bottom_at": "near k = (0.19, 0.19, 0)", "distance_to_the_next_conduction_band_eV": 0.84, "hole_mass_mₑ": 0.71, "hole_masses_by_direction_mₑ": {"in the ab plane": 0.65, "along c": 0.89}, "hole_density_of_states_mass_mₑ": 2.4, "effective_density_of_valence_states_at_300_K_per_cm3": 9e+19, "valence_top_at": "near k = (0.07, 0.02, 1.5)", "distance_to_the_next_valence_band_eV": 0.4}, "ground_state": {"method": "r²SCAN+rVV10", "program": "dft", "energy_above_hull_meV_per_atom": 4, "magnetic_order": "none"}, "run_times": {"this_property": ["r²SCAN+rVV10 single point with band energies, 7 runs (4 atoms, 196 k-points): from 4 s (bands at 2 k-points) to 11 s (bands at 275 k-points) on 4 vCPUs (AMD EPYC), summing to 55 s.", "BoltzTraP2, band interpolation and Boltzmann transport (4 atoms, 4 bands, 667 irreducible k-points): 37 s on 4 vCPUs (Intel Xeon).", "Together these used 6.1 vCPU-minutes."]}}